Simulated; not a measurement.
{"material": "amorphous SiO₂/largely crystalline HfO₂ with an oxide layer of 75% Sr and 25% Ca", "family": "dipole layers between amorphous silica and largely crystalline hafnia", "design": {"dopant": "Sr", "codopant": "Ca", "share": 25}, "added_cations_1e14_per_cm2": {"Ca": 1.81, "Sr": 5.44}, "method": "Learned potentials made this structure. NEP89 quenched the two films, and PET-MAD relaxed them, and then, with every mass set to 25 u, melted the middle of the stack at 5000 K, held it at 3200 K for 4.5 ps, cooled it to 1400 K in 9 ps and then to 100 K, and relaxed it. r²SCAN at 500 eV (PAW, Γ point, dipole correction) then relaxed it for up to 12 steps, towards 0.12 eV/Å. Atoms tagged 0 stayed where the potentials put them, and those tagged 2 moved as one body. The undoped stacks' and crystalline oxides' values were calculated beforehand in the DFT code, with the same PAW files. A threshold shift is the vacuum step of a blank, which is the same stack with a layer of HfO₂, less this stack's.", "check_against_measurements": "This method missed its check: for six elements, differences between mean shifts were 0.32 V off, where 0.25 was allowed and predicting no change gives 0.44. That supports a large change's direction, and not its size. The other quantities are unchecked. No measured shift was compared for Ca. Measured with Sr alone, in other stacks: the most negative of five caps of unknown dose (Kirsch et al., Applied Physics Letters, 2008), whose shifts were 0.25 to 0.6 V in size (Sivasubramani et al., VLSI Symposium 2007).", "limits": "There is no silicon channel, gate metal or fixed charge, and the layer was put at the interface by hand. The potentials have no explicit long-range electrostatics. PET-MAD's energies favour large dipoles more than r²SCAN's do, so it probably exaggerates differences between layers. The slab's free faces can set its gap. The melt's height is fixed by an assumed volume for each oxide, which the added thickness mostly repeats.", "note": "This is one small glass. Its step scatters from glass to glass by 0.6 to 1.2 V, depending on the layer, so only the mean of many is a prediction. A state's shares are as the DFT code divides it among the atoms, and another division would give other shares.", "zero_of_the_shifts": "The blank only adds HfO₂ to HfO₂, which should shift nothing, yet its vacuum step lies 0.26 ± 0.05 V from that of the stack with no layer, for an unknown cause. So the zero of these shifts is unsure by about that much, and those from the blank were mostly more negative than the measured ones.", "threshold_shift_of_all_cells_V": {"mean": -1.085, "standard_error": 0.088, "cells": 127, "mean_from_the_stack_with_no_layer": -0.816}, "r2SCAN": {"vacuum_step_hafnia_less_silica_eV": 0.832, "slab_gap_eV": 3.09, "highest_filled_state_shares": {"O": 0.95, "Si": 0.0, "Hf": 0.05, "Ca": 0.01, "Sr": 0.0}, "lowest_empty_state_shares": {"O": 0.65, "Si": 0.31, "Hf": 0.0, "Ca": 0.0, "Sr": 0.04}, "threshold_shift_V": -2.835, "largest_force_left_eV_per_angstrom": 0.098, "dopants": {"Ca": {"effective_coordination_number": 5.33, "oxygen_bond_angstrom": 2.289, "share_of_its_oxygens_on_Si": 0.4, "share_of_its_oxygens_on_Hf": 0.8}, "Sr": {"effective_coordination_number": 5.38, "oxygen_bond_angstrom": 2.517, "share_of_its_oxygens_on_Si": 0.85, "share_of_its_oxygens_on_Hf": 0.31}}, "Si_O_Si_bridges": 39, "oxygens_on_one_Si": 18, "O_O_bonds": 0}, "structure_from_the_learned_potentials": {"cell_angstrom": [10.5, 10.5, 30.0], "elements": "O O Si O Si Si Si O O O O Si O O O O O O O Si O Si O Si O Si Si O O Si O Si O O O O O Si O O Si O Si Si O O Si O O O O Si Si O O O Si O Si O O O O O O O O Si O Si Si O Hf O O Hf O Hf O O Hf O Hf O O O O O Hf Hf O O Hf O O O O Hf O O Hf O O O O O O O Hf Hf O O O O Hf O Hf O Hf Hf O O Hf Hf Hf O O Hf O O Hf O Hf O O O O Hf O Hf O O O O O Ca O O O Sr Sr Sr Sr O Ca Sr Sr O O O", "tags": "0111000110110110100101010110110110111100010001011111101100011000100111012211111112222121122112112121121111221221212222211222112122222111221121211111111111111111", "positions_angstrom": [[1.367, 3.552, 9.486], [1.807, 3.356, 12.112], [6.844, 4.832, 10.08], [4.131, 4.539, 12.23], [2.68, 0.043, 7.691], [1.785, 3.06, 7.99], [7.221, 2.867, 6.375], [4.798, 9.393, 13.622], [9.195, 0.417, 10.835], [1.906, 1.447, 7.923], [7.875, 9.041, 12.008], [3.928, 8.248, 12.858], [5.672, 4.278, 9.078], [0.923, 7.218, 11.63], [4.711, 6.894, 13.054], [3.459, 10.0, 9.037], [3.869, 2.199, 13.26], [0.466, 3.497, 7.065], [2.461, 7.602, 9.017], [10.135, 0.644, 16.915], [6.526, 1.433, 5.974], [0.921, 8.136, 12.904], [8.234, 2.994, 7.727], [7.653, 10.276, 11.007], [9.153, 5.465, 6.997], [5.398, 5.511, 12.573], [8.854, 3.678, 11.983], [6.089, 9.77, 7.208], [6.537, 0.818, 11.514], [5.796, 9.448, 15.014], [8.081, 5.749, 9.316], [0.212, 10.387, 10.944], [8.933, 2.572, 13.251], [5.876, 3.805, 6.588], [10.001, 1.454, 15.456], [2.46, 8.257, 13.557], [6.153, 5.872, 11.119], [0.983, 2.805, 10.868], [10.291, 7.312, 8.31], [7.688, 7.738, 7.785], [4.943, 3.433, 7.899], [9.083, 5.12, 12.553], [8.811, 6.591, 8.118], [9.366, 3.856, 6.845], [3.839, 0.305, 6.543], [3.831, 8.657, 11.217], [5.399, 0.698, 6.94], [1.239, 1.174, 10.762], [2.584, 4.352, 14.442], [6.927, 8.201, 15.14], [10.25, 7.821, 13.973], [3.23, 2.607, 17.467], [1.539, 4.231, 15.712], [5.242, 8.067, 8.998], [9.935, 3.126, 10.943], [1.009, 10.32, 16.991], [3.756, 8.474, 9.569], [8.5, 3.417, 5.455], [6.584, 8.789, 8.375], [6.571, 0.344, 14.889], [1.926, 2.873, 16.538], [1.533, 9.385, 7.395], [3.312, 3.668, 7.688], [7.314, 9.8, 9.424], [7.489, 3.656, 11.012], [0.505, 9.265, 9.787], [5.182, 1.82, 8.13], [9.408, 2.851, 14.846], [8.062, 3.362, 15.506], [3.102, 3.592, 13.085], [1.046, 8.33, 8.573], [0.547, 9.74, 12.4], [8.368, 9.638, 23.01], [4.87, 0.574, 24.537], [3.023, 6.436, 18.903], [1.383, 10.479, 19.096], [1.327, 1.564, 20.474], [4.839, 5.421, 19.122], [8.222, 9.374, 20.868], [6.804, 8.999, 18.656], [10.103, 2.758, 20.343], [10.115, 5.506, 22.729], [1.363, 4.387, 23.014], [3.118, 0.25, 22.726], [3.116, 5.498, 22.719], [10.129, 9.385, 19.123], [10.118, 0.255, 22.718], [4.952, 6.339, 17.162], [1.255, 5.393, 19.068], [6.617, 6.974, 24.111], [1.365, 0.572, 24.539], [2.913, 9.139, 18.781], [6.501, 7.526, 17.148], [1.363, 3.014, 24.488], [1.408, 4.124, 20.75], [10.055, 4.088, 18.83], [4.862, 3.016, 24.492], [8.414, 5.467, 19.063], [3.115, 2.972, 22.532], [4.967, 9.125, 16.388], [6.627, 2.649, 20.366], [8.364, 5.826, 24.545], [1.442, 9.36, 20.902], [2.939, 1.382, 18.528], [1.34, 6.803, 20.663], [4.836, 1.617, 20.485], [10.116, 8.229, 22.532], [6.616, 8.227, 22.528], [6.558, 7.993, 20.495], [10.117, 6.976, 24.116], [4.866, 5.824, 24.534], [4.894, 9.287, 20.827], [10.118, 2.979, 22.531], [8.367, 4.103, 20.83], [3.117, 6.971, 24.107], [3.116, 8.223, 22.523], [10.118, 1.722, 24.112], [6.618, 0.255, 22.72], [6.617, 1.72, 24.116], [3.162, 2.647, 20.446], [8.481, 1.552, 20.519], [8.368, 0.572, 24.538], [1.366, 9.637, 23.01], [3.117, 1.721, 24.116], [10.136, 7.918, 20.462], [4.793, 4.122, 20.822], [8.366, 8.268, 24.484], [3.091, 7.942, 20.433], [4.866, 8.266, 24.481], [8.368, 3.014, 24.486], [4.866, 4.383, 23.013], [6.617, 5.502, 22.722], [8.367, 4.389, 23.016], [10.09, 1.394, 18.416], [3.261, 3.83, 18.647], [10.174, 6.602, 18.826], [1.369, 8.266, 24.482], [4.868, 9.637, 23.01], [8.032, 6.234, 17.109], [8.338, 10.494, 19.098], [1.369, 5.825, 24.54], [6.761, 1.25, 18.773], [6.612, 2.976, 22.535], [8.407, 6.832, 20.619], [4.592, 2.413, 16.712], [6.713, 2.551, 17.022], [6.383, 4.9, 13.64], [6.571, 6.514, 19.073], [4.793, 6.786, 20.654], [6.278, 2.396, 13.65], [2.87, 7.694, 16.68], [8.803, 9.786, 14.27], [8.488, 5.921, 14.773], [1.535, 5.451, 16.765], [4.858, 10.481, 18.74], [9.117, 7.109, 11.359], [4.166, 0.724, 11.453], [8.727, 10.34, 16.979], [6.608, 3.997, 18.818], [0.054, 3.998, 15.014]]}, "structure_after_r2SCAN": {"cell_angstrom": [10.5, 10.5, 30.0], "elements": "O O Si O Si Si Si O O O O Si O O O O O O O Si O Si O Si O Si Si O O Si O Si O O O O O Si O O Si O Si Si O O Si O O O O Si Si O O O Si O Si O O O O O O O O Si O Si Si O Hf O O Hf O Hf O O Hf O Hf O O O O O Hf Hf O O Hf O O O O Hf O O Hf O O O O O O O Hf Hf O O O O Hf O Hf O Hf Hf O O Hf Hf Hf O O Hf O O Hf O Hf O O O O Hf O Hf O O O O O Ca O O O Sr Sr Sr Sr O Ca Sr Sr O O O", "tags": "0111000110110110100101010110110110111100010001011111101100011000100111012211111112222121122112112121121111221221212222211222112122222111221121211111111111111111", "positions_angstrom": [[1.367, 3.552, 9.486], [1.65, 3.437, 12.08], [6.816, 4.879, 10.068], [4.007, 4.689, 12.068], [2.68, 0.043, 7.691], [1.785, 3.06, 7.99], [7.221, 2.867, 6.375], [4.7, 9.503, 13.476], [9.176, 0.397, 10.828], [1.906, 1.447, 7.923], [7.808, 9.04, 11.97], [3.87, 8.274, 12.824], [5.672, 4.278, 9.078], [0.944, 7.225, 11.57], [4.703, 6.96, 13.05], [3.459, 10.0, 9.037], [3.813, 2.329, 13.058], [0.466, 3.497, 7.065], [2.461, 7.602, 9.017], [10.02, 0.632, 16.668], [6.526, 1.433, 5.974], [0.896, 8.122, 12.858], [8.234, 2.994, 7.727], [7.624, 10.29, 10.991], [9.153, 5.465, 6.997], [5.319, 5.574, 12.488], [8.793, 3.672, 11.834], [6.089, 9.77, 7.208], [6.509, 0.845, 11.451], [5.691, 9.534, 14.872], [8.081, 5.749, 9.316], [0.195, 10.389, 10.935], [8.844, 2.57, 13.071], [5.876, 3.805, 6.588], [9.918, 1.449, 15.214], [2.416, 8.242, 13.551], [6.111, 5.946, 11.057], [0.9, 2.808, 10.833], [10.291, 7.312, 8.31], [7.688, 7.738, 7.785], [4.943, 3.433, 7.899], [9.039, 5.129, 12.352], [8.811, 6.591, 8.118], [9.366, 3.856, 6.845], [3.839, 0.305, 6.543], [3.766, 8.651, 11.192], [5.399, 0.698, 6.94], [1.206, 1.186, 10.759], [2.517, 4.472, 14.289], [6.802, 8.28, 14.929], [10.186, 7.779, 13.862], [3.088, 2.57, 17.152], [1.411, 4.254, 15.485], [5.242, 8.067, 8.998], [9.842, 3.093, 10.771], [0.868, 10.271, 16.696], [3.756, 8.474, 9.569], [8.5, 3.417, 5.455], [6.584, 8.789, 8.375], [6.463, 0.429, 14.779], [1.771, 2.862, 16.24], [1.533, 9.385, 7.395], [3.312, 3.668, 7.688], [7.314, 9.8, 9.424], [7.391, 3.646, 10.947], [0.505, 9.265, 9.787], [5.182, 1.82, 8.13], [9.322, 2.846, 14.654], [7.988, 3.367, 15.321], [3.017, 3.708, 12.94], [1.046, 8.33, 8.573], [0.537, 9.726, 12.374], [8.177, 9.584, 22.686], [4.679, 0.519, 24.214], [2.834, 6.393, 18.608], [1.231, 10.434, 18.814], [1.167, 1.514, 20.175], [4.65, 5.375, 18.82], [8.042, 9.322, 20.549], [6.647, 8.964, 18.354], [9.938, 2.711, 20.035], [9.924, 5.452, 22.405], [1.172, 4.333, 22.69], [2.927, 0.196, 22.402], [2.925, 5.443, 22.396], [9.957, 9.376, 18.816], [9.927, 0.201, 22.394], [4.755, 6.322, 16.853], [1.053, 5.377, 18.79], [6.427, 6.919, 23.787], [1.175, 0.518, 24.215], [2.744, 9.095, 18.48], [6.313, 7.482, 16.881], [1.172, 2.96, 24.165], [1.234, 4.07, 20.425], [9.868, 4.061, 18.526], [4.672, 2.961, 24.169], [8.224, 5.425, 18.785], [2.924, 2.917, 22.208], [4.81, 9.15, 16.18], [6.443, 2.608, 20.057], [8.174, 5.772, 24.221], [1.259, 9.305, 20.58], [2.781, 1.341, 18.194], [1.139, 6.756, 20.363], [4.653, 1.568, 20.172], [9.925, 8.175, 22.208], [6.426, 8.173, 22.204], [6.365, 7.944, 20.189], [9.926, 6.922, 23.793], [4.676, 5.77, 24.21], [4.707, 9.233, 20.498], [9.927, 2.925, 22.207], [8.168, 4.051, 20.502], [2.927, 6.916, 23.783], [2.926, 8.169, 22.2], [9.927, 1.668, 23.788], [6.428, 0.2, 22.397], [6.427, 1.666, 23.792], [2.987, 2.606, 20.139], [8.312, 1.507, 20.207], [8.177, 0.518, 24.214], [1.176, 9.583, 22.686], [2.926, 1.666, 23.793], [9.941, 7.888, 20.143], [4.611, 4.074, 20.502], [8.175, 8.213, 24.16], [2.911, 7.882, 20.129], [4.675, 8.211, 24.158], [8.178, 2.96, 24.162], [4.675, 4.328, 22.69], [6.427, 5.448, 22.398], [8.176, 4.335, 22.692], [9.973, 1.394, 18.133], [3.123, 3.783, 18.321], [9.972, 6.583, 18.515], [1.178, 8.212, 24.159], [4.677, 9.582, 22.686], [7.851, 6.217, 16.829], [8.156, 10.454, 18.812], [1.178, 5.771, 24.216], [6.581, 1.21, 18.472], [6.421, 2.921, 22.211], [8.216, 6.783, 20.319], [4.431, 2.414, 16.354], [6.545, 2.495, 16.742], [6.301, 4.905, 13.517], [6.377, 6.471, 18.766], [4.609, 6.73, 20.352], [6.215, 2.454, 13.511], [2.678, 7.694, 16.426], [8.711, 9.76, 14.206], [8.467, 5.897, 14.614], [1.332, 5.46, 16.531], [4.687, 10.429, 18.456], [9.126, 7.17, 11.302], [4.136, 0.706, 11.441], [8.598, 10.352, 16.698], [6.414, 3.954, 18.497], [-0.041, 4.007, 14.735]]}, "run_times": ["melt and quench of 2 cells with the learned potential PET-MAD, 64 runs (160 atoms): 2,532 to 5,174 s each on 4 vCPUs (AMD EPYC, Intel Xeon).", "r²SCAN relaxation, 127 runs (160 atoms): 103 to 1,049 s each on 16 vCPUs (AMD EPYC, Intel Xeon).", "HSE06 single point, 4 runs (160 atoms): 415 to 643 s each on 16 vCPUs (AMD EPYC)."]}